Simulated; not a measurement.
{"material": "amorphous Ca₀.₇Si₀.₃O₁.₃ on 4H-SiC", "family": "amorphous insulators on GaN and silicon carbide", "design": {"channel": "4H-SiC", "host": "Ca", "guest": "Si", "share": 0.3, "nitrogen": 0}, "what": "one cell of amorphous Ca₀.₇Si₀.₃O₁.₃", "formula": "Ca35O65Si15", "method": "Quenched from the melt with the learned potential PET-MAD, which also gave the vibrations, and relaxed with its cell in r²SCAN (our DFT code). The gap with vibrations is from one snapshot, so its difference from the gap at rest is noisy. A gap is at Γ. It passes over one filled level for every 20 anions, and up to as many empty ones that are spread over fewer than ten atoms. Our DFT code is version 0.2.0, and VASP is version 6.6.1, in our patched build r10. PET-MAD gives forces in two ways, as the gradient of its energy and by a quicker direct prediction, which needn't agree with it. This cell was quenched with the gradient, and the glasses in the method's own check against measurements with the direct forces. The optical permittivity is from r²SCAN in VASP.", "check_against_measurements": {"summary": "Barriers for holes were compared with 18 photoemission values from three groups, mostly of simple oxides on GaN. A change of insulator within one group's values was 0.63 eV off, against 1.03 eV for predicting no change, but among the metal oxides alone it was hardly better than predicting no change. Barriers for electrons failed the same check (1.6 eV off, no better than no change), and oxynitrides, the interface's own dipole and the other properties are unchecked.", "properties": {"barrier for holes": {"bar": "missed, with an error in a change of 0.63 eV, where 0.5 was allowed and predicting no change gives 1.03", "least_change_taken_as_resolved": "0.65 eV"}}, "failed": {"barrier for electrons": "an error in a change of 1.63 eV, against a bar of 0.50 and 1.60 for predicting no change"}}, "known_limit": "Against 12 measured cases on GaN and SiC, ten of this method's conduction edges were within about 0.8 eV, as often high as low. MgO's was about 3 eV too low, and that of an oxide of Al and Ti 1.5 eV too high. So a change in the barrier for electrons between insulators was no better than predicting none.", "caveats": ["By our own rule, a cell is partly crystallised if its cations' strongest Bragg peak is over half a perfect crystal's. Glassy ones have 0.15 to 0.4 of it, and some lie between.", "The hybrid's gaps of these glasses can miss those of real films by about 2 eV either way. Silica's is 9.9 eV against a measured 8.9 (Afanas'ev and Stesmans, 2000), and MgO's barriers on GaN are 2.3 eV for holes and 0.1 for electrons, against a measured 1.2 and 2.8 (Supardan and colleagues, 2019)."], "quench_ps": 13.8, "partly_crystallised": false, "density_g_cm3": 2.847, "optical_permittivity_zz": 2.852, "gap_ev": {"r2scan": 3.98, "hse06": 4.986, "dielectric_dependent_pbe0": 6.628, "dielectric_dependent_pbe0_with_vibrations": 6.618}, "cations": {"Ca": {"anions_around": 5.686, "median_bond_angstrom": 2.371}, "Si": {"anions_around": 4.0, "median_bond_angstrom": 1.634}}, "largest_force_left_ev_angstrom": 0.04, "structure_from_learned_potential": {"lattice_angstrom": [[11.919, 0.0, 0.0], [0.0, 11.919, 0.0], [0.0, 0.0, 11.919]], "sites_fractional": [["O", 0.2616, 0.6341, 0.6464], ["O", 0.64, 0.0666, 0.2699], ["O", 0.3675, 0.2916, 0.4088], ["O", 0.3718, 0.446, 0.6527], ["Ca", 0.8342, 0.8704, 0.5852], ["O", 0.76, 0.4006, 0.063], ["O", 0.3259, 0.2414, 0.9389], ["Ca", 0.0762, 0.9377, 0.4164], ["Ca", 0.5921, 0.9005, 0.3376], ["Ca", 0.0589, 0.926, 0.7988], ["O", 0.9356, 0.7852, 0.9739], ["Ca", 0.9154, 0.096, 0.6399], ["Ca", 0.5796, 0.0679, 0.5748], ["Si", 0.2262, 0.959, 0.6245], ["Ca", 0.5353, 0.723, 0.9591], ["O", 0.1598, 0.4583, 0.5675], ["Ca", 0.7695, 0.5735, 0.7504], ["Si", 0.9806, 0.6747, 0.9113], ["Ca", 0.2025, 0.2653, 0.5079], ["Ca", 0.6132, 0.4551, 0.9625], ["O", 0.3436, 0.7117, 0.028], ["O", 0.8404, 0.3494, 0.3953], ["O", 0.7533, 0.1188, 0.0101], ["O", 0.4916, 0.9731, 0.7089], ["Ca", 0.7769, 0.1537, 0.3979], ["Ca", 0.0727, 0.8669, 0.0895], ["O", 0.7522, 0.8396, 0.2272], ["O", 0.5934, 0.7099, 0.4226], ["O", 0.7244, 0.7092, 0.6047], ["O", 0.6991, 0.4993, 0.2993], ["O", 0.8954, 0.0011, 0.4565], ["Ca", 0.7752, 0.6041, 0.4537], ["O", 0.1026, 0.9063, 0.606], ["Si", 0.2826, 0.5158, 0.5739], ["Si", 0.0283, 0.6954, 0.3148], ["O", 0.2085, 0.0175, 0.0998], ["Ca", 0.1408, 0.1795, 0.9749], ["Ca", 0.2751, 0.3813, 0.8162], ["O", 0.9618, 0.2215, 0.03], ["O", 0.0914, 0.6259, 0.9877], ["O", 0.2455, 0.0019, 0.7485], ["O", 0.298, 0.0875, 0.2971], ["O", 0.4581, 0.07, 0.9553], ["O", 0.6724, 0.4394, 0.5095], ["Ca", 0.2282, 0.7062, 0.8554], ["Si", 0.672, 0.7923, 0.1314], ["O", 0.2669, 0.8845, 0.3734], ["Si", 0.19, 0.0982, 0.2082], ["O", 0.5418, 0.2814, 0.9202], ["O", 0.8702, 0.944, 0.7461], ["Si", 0.35, 0.5756, 0.0318], ["Si", 0.8756, 0.1269, 0.0736], ["Ca", 0.5981, 0.0275, 0.0859], ["Si", 0.1103, 0.558, 0.1066], ["O", 0.0178, 0.4626, 0.1231], ["Si", 0.0883, 0.2412, 0.7399], ["O", 0.3389, 0.5401, 0.8986], ["O", 0.1876, 0.2266, 0.1618], ["O", 0.4537, 0.0135, 0.4276], ["O", 0.2207, 0.237, 0.7004], ["Ca", 0.5525, 0.6138, 0.2465], ["Ca", 0.657, 0.2349, 0.7751], ["O", 0.6312, 0.289, 0.3472], ["Ca", 0.4493, 0.5994, 0.738], ["O", 0.9304, 0.0015, 0.0688], ["O", 0.0873, 0.3347, 0.8416], ["O", 0.9, 0.5379, 0.5841], ["O", 0.0451, 0.1231, 0.7951], ["O", 0.2467, 0.0485, 0.516], ["O", 0.3385, 0.5468, 0.4536], ["O", 0.9212, 0.6118, 0.3235], ["Si", 0.433, 0.8549, 0.697], ["O", 0.0391, 0.7059, 0.7913], ["Ca", 0.491, 0.3542, 0.5331], ["Ca", 0.271, 0.3743, 0.2714], ["Ca", 0.8289, 0.5457, 0.1541], ["Ca", 0.8203, 0.9263, 0.9252], ["O", 0.5095, 0.2176, 0.6591], ["O", 0.6006, 0.5972, 0.8402], ["Ca", 0.8802, 0.9677, 0.2601], ["Ca", 0.381, 0.1315, 0.764], ["O", 0.7496, 0.1721, 0.5952], ["Ca", 0.062, 0.6233, 0.6263], ["O", 0.488, 0.2111, 0.1205], ["Ca", 0.3275, 0.92, 0.9835], ["O", 0.85, 0.1609, 0.2065], ["O", 0.0937, 0.69, 0.4355], ["O", 0.2433, 0.5151, 0.1037], ["Ca", 0.0099, 0.4636, 0.4366], ["Si", 0.709, 0.3935, 0.3856], ["O", 0.6811, 0.6588, 0.1055], ["Ca", 0.0082, 0.2808, 0.2201], ["O", 0.3245, 0.8616, 0.6083], ["O", 0.0039, 0.8241, 0.2797], ["Si", 0.6167, 0.7669, 0.5438], ["O", 0.6538, 0.8965, 0.5231], ["O", 0.4061, 0.7908, 0.814], ["Si", 0.4496, 0.2057, 0.9882], ["O", 0.5414, 0.8091, 0.1761], ["Ca", 0.6832, 0.2612, 0.1512], ["O", 0.5062, 0.7576, 0.626], ["O", 0.01, 0.2639, 0.6287], ["O", 0.8898, 0.5759, 0.9022], ["Ca", 0.2845, 0.7273, 0.4682], ["Ca", 0.9041, 0.3826, 0.9312], ["Ca", 0.4783, 0.1752, 0.308], ["O", 0.0763, 0.0681, 0.2761], ["O", 0.7684, 0.3836, 0.7853], ["O", 0.4673, 0.5348, 0.0872], ["Si", 0.322, 0.0023, 0.4035], ["O", 0.6675, 0.8608, 0.0111], ["O", 0.1679, 0.862, 0.9316], ["O", 0.1153, 0.3428, 0.3572], ["O", 0.1084, 0.6505, 0.2089], ["Ca", 0.8336, 0.3555, 0.6085]]}, "structure_after_r2scan": {"lattice_angstrom": [[11.619, 0.095, -0.138], [0.095, 12.604, 0.161], [-0.138, 0.161, 11.409]], "sites_fractional": [["O", 0.2713, 0.6258, 0.6359], ["O", 0.6369, 0.0768, 0.2644], ["O", 0.3762, 0.2965, 0.41], ["O", 0.3904, 0.45, 0.6405], ["Ca", 0.8508, 0.862, 0.585], ["O", 0.7594, 0.4013, 0.0702], ["O", 0.3223, 0.2582, 0.9268], ["Ca", 0.0805, 0.9145, 0.417], ["Ca", 0.5903, 0.9165, 0.3435], ["Ca", 0.0512, 0.9436, 0.8201], ["O", 0.9384, 0.7971, 0.961], ["Ca", 0.9282, 0.09, 0.62], ["Ca", 0.6031, 0.0566, 0.6011], ["Si", 0.2241, 0.9655, 0.642], ["Ca", 0.5329, 0.7112, 0.9645], ["O", 0.1766, 0.462, 0.5456], ["Ca", 0.7723, 0.5681, 0.7542], ["Si", 0.9759, 0.6805, 0.9199], ["Ca", 0.2065, 0.2732, 0.4925], ["Ca", 0.6055, 0.4486, 0.9607], ["O", 0.3541, 0.6759, 0.0501], ["O", 0.8479, 0.3522, 0.3739], ["O", 0.7466, 0.1173, 0.9869], ["O", 0.4933, 0.9626, 0.7284], ["Ca", 0.779, 0.1568, 0.384], ["Ca", 0.0827, 0.8804, 0.0934], ["O", 0.742, 0.8576, 0.2246], ["O", 0.5894, 0.7171, 0.4229], ["O", 0.7306, 0.7053, 0.6106], ["O", 0.689, 0.5024, 0.2985], ["O", 0.8967, 0.9917, 0.447], ["Ca", 0.7693, 0.5955, 0.4577], ["O", 0.0934, 0.928, 0.6216], ["Si", 0.3004, 0.5196, 0.5535], ["Si", 0.0261, 0.6942, 0.3209], ["O", 0.2202, 0.0255, 0.0817], ["Ca", 0.1376, 0.1847, 0.9635], ["Ca", 0.2687, 0.3903, 0.7967], ["O", 0.9502, 0.228, 0.0077], ["O", 0.086, 0.6381, 0.0112], ["O", 0.2496, 0.0078, 0.7704], ["O", 0.2932, 0.0901, 0.3032], ["O", 0.4529, 0.0913, 0.963], ["O", 0.6794, 0.4263, 0.5075], ["Ca", 0.2298, 0.703, 0.8756], ["Si", 0.6494, 0.8066, 0.138], ["O", 0.2801, 0.8929, 0.3844], ["Si", 0.187, 0.0861, 0.2003], ["O", 0.5538, 0.2778, 0.9523], ["O", 0.8645, 0.955, 0.7384], ["Si", 0.3524, 0.549, 0.0405], ["Si", 0.875, 0.1284, 0.0511], ["Ca", 0.5949, 0.0203, 0.0819], ["Si", 0.1066, 0.554, 0.1225], ["O", 0.005, 0.4693, 0.1249], ["Si", 0.0879, 0.2453, 0.7233], ["O", 0.3423, 0.5287, 0.8983], ["O", 0.161, 0.2083, 0.1586], ["O", 0.4606, 0.0237, 0.4439], ["O", 0.2256, 0.2422, 0.6921], ["Ca", 0.5205, 0.5977, 0.2724], ["Ca", 0.6774, 0.2268, 0.809], ["O", 0.6362, 0.2919, 0.3343], ["Ca", 0.4498, 0.5998, 0.735], ["O", 0.939, 0.0126, 0.0373], ["O", 0.0783, 0.3392, 0.8205], ["O", 0.9044, 0.5228, 0.5846], ["O", 0.0472, 0.1334, 0.7843], ["O", 0.2511, 0.0495, 0.5302], ["O", 0.3604, 0.5667, 0.4362], ["O", 0.9145, 0.6189, 0.3289], ["Si", 0.4347, 0.8517, 0.7087], ["O", 0.0382, 0.6859, 0.7934], ["Ca", 0.5092, 0.3374, 0.5449], ["Ca", 0.2842, 0.3406, 0.2337], ["Ca", 0.8106, 0.5553, 0.1485], ["Ca", 0.8068, 0.9236, 0.9171], ["O", 0.5305, 0.2046, 0.6791], ["O", 0.6032, 0.5923, 0.8447], ["Ca", 0.8842, 0.9677, 0.2497], ["Ca", 0.381, 0.1387, 0.7634], ["O", 0.7601, 0.1726, 0.5837], ["Ca", 0.0674, 0.6079, 0.625], ["O", 0.4408, 0.2327, 0.1387], ["Ca", 0.3338, 0.9386, 0.9559], ["O", 0.8534, 0.1522, 0.191], ["O", 0.0876, 0.7131, 0.4502], ["O", 0.2344, 0.4973, 0.1044], ["Ca", 0.0133, 0.458, 0.4193], ["Si", 0.7118, 0.3923, 0.3741], ["O", 0.6462, 0.6775, 0.1358], ["Ca", 0.9886, 0.2947, 0.2073], ["O", 0.3144, 0.8635, 0.6268], ["O", 0.0051, 0.8115, 0.2634], ["Si", 0.6211, 0.7679, 0.548], ["O", 0.6604, 0.8903, 0.5327], ["O", 0.4061, 0.7847, 0.827], ["Si", 0.4382, 0.2174, 0.9986], ["O", 0.523, 0.8586, 0.1695], ["Ca", 0.6711, 0.2584, 0.1353], ["O", 0.5049, 0.7626, 0.6297], ["O", 0.0152, 0.2617, 0.6], ["O", 0.8777, 0.5907, 0.9264], ["Ca", 0.2985, 0.7353, 0.4735], ["Ca", 0.9078, 0.3964, 0.9363], ["Ca", 0.4812, 0.1757, 0.3197], ["O", 0.0817, 0.0242, 0.259], ["O", 0.7657, 0.3846, 0.7929], ["O", 0.464, 0.4947, 0.1056], ["Si", 0.326, 0.0079, 0.4151], ["O", 0.6569, 0.8529, 0.0011], ["O", 0.1763, 0.8541, 0.9349], ["O", 0.1199, 0.3445, 0.3346], ["O", 0.117, 0.6234, 0.2418], ["Ca", 0.8367, 0.3495, 0.6104]]}, "run_times": ["r²SCAN and HSE06 on the channel's crystal in our DFT code (8 atoms): 8 s on 16 vCPUs (Intel Xeon).", "melt and quench of the insulator on the channel with PET-MAD, 10 runs (286 atoms): 1,380 to 2,929 s each on 16 vCPUs (AMD EPYC).", "r²SCAN relaxation of the stack in our DFT code, 10 runs (382 atoms): 188 to 644 s each on 16 vCPUs (AMD EPYC, Intel Xeon).", "melt, quench and vibrations of the glass with PET-MAD, on its energy's gradient, 6 runs (115 atoms): 4,352 to 6,070 s each on 4 vCPUs (AMD EPYC).", "r²SCAN relaxation of the glass in our DFT code, 6 runs (115 atoms): 104 to 885 s each on 16 vCPUs (AMD EPYC, Intel Xeon).", "levels of the glass in our DFT code, once with HSE06 and twice with dielectric-dependent PBE0, 6 runs (115 atoms): 193 to 770 s each on 16 vCPUs (AMD EPYC, Intel Xeon)."]}